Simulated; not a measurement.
{"formula": "CaBr2·6H2O", "space_group": "P321", "property": "point defect", "of": {"defect": "Se on Br's site"}, "method": {"name": "r²SCAN+rVV10 supercell at one k-point, searched from several starting structures in PBEsol, corrected for its size, and set against HSE06's band edges", "program": "VASP 6.6.1, with our DFT code for the band edges and the permittivity, and pydefect 0.10.1 for the correction", "known_error": "Twenty-four acceptors' levels were 0.26 eV from measured ones on average, and mostly too deep; formation energies were 0.5 eV off for Schottky and Frenkel pairs, nearly all in halides, and a like calculation of neutral oxygen vacancies was 0.8 eV off."}, "notes": ["Charges from +1 to −1 were calculated, in a supercell of 126 atoms whose images lie 11.2 Å apart. There, at one mean-value k-point, away from Γ, VASP relaxed ten defect structures with PBEsol, and then, with r²SCAN+rVV10, the best at each charge that the defect held. A relaxation stops, often at its first step in the second functional, once it is predicted to gain under 4 meV more in the first or 8 meV in the second, and that gain is counted. One that runs out of steps may have up to 50 meV left. The size correction (after Kumagai and Oba) uses a static permittivity of 5.4 to 9.3 by axis.", "The remaining notes are on the crystal's structure and ground state.", "The gap in r²SCAN+rVV10 is typically 20 to 30% too narrow, by our tests."], "caution": "Some of these results are doubtful; see the notes after them.", "values": {"host_band_gap_eV": 5.37, "stable_charges": [1, 0, -1], "transition_levels": [{"charges": "+1/0", "above_valence_band_eV": 1.49, "below_conduction_band_eV": 3.88}, {"charges": "0/-1", "above_valence_band_eV": 2.24, "below_conduction_band_eV": 3.13}], "formation_energy_with_fermi_level_at_valence_band_top_eV": {"+1": -0.27, "0": 1.21, "-1": 3.45}, "formation_energy_with_fermi_level_in_mid_gap_eV": 0.76, "growth_for_these_energies": {"favours_the_defect": "most", "chemical_potentials_from_elements_at_0_K_eV": {"Se": 0.0, "Br": -1.16}, "in_equilibrium_with": ["H₂ gas at 1000 K and 1 bar", "elemental Se", "solid H₂O from the Materials Project", "solid Ca(OH)₂ from the Materials Project"]}, "unpaired_electrons": {"+1": 0, "0": 1, "-1": 0}, "capture_of_a_carrier": {"charge_before": 0, "captures": "electron", "zero_phonon_line_eV": 3.13, "relaxation_energy_eV": 1.22, "mean_phonon_energy_meV": 123, "huang_rhys_factor": null, "classical_barrier_to_nonradiative_capture_eV": 0.75, "emission_peak_if_radiative_eV": 1.91, "emission_width_at_300_K_eV": 0.92}}, "structure": {"cell": {"a": 8.053, "c": 3.903}, "sites": [["Ca", "1a", 0, 0, 0], ["O", "3e", 0.3015, 0, 0], ["O", "3f", 0.7952, 0, 0.5], ["H", "6g", 0.0968, 0.4229, 0.0984], ["H", "6g", 0.1097, 0.7759, 0.5286], ["Br", "2d", "1/3", "2/3", 0.4447]], "relaxed_in": "r²SCAN+rVV10", "starting_structure": "a measured one from the Crystallography Open Database"}, "ground_state": {"method": "r²SCAN+rVV10", "program": "our DFT code", "energy_above_hull_meV_per_atom": 0, "magnetic_order": "none"}, "notes_on_the_results": {"notes": ["Aligned by the mean electrostatic potential, HSE06's valence-band top lies 0.44 eV below r²SCAN+rVV10's, and its conduction-band bottom 0.38 eV above r²SCAN+rVV10's, whose gap is 4.54 eV with the supercell's settings. Unless it is said below, a deep level stays put while those edges move, so its depth changes by that edge's shift.", "At a charge of −1, it has 9 H at 2.26 to 2.43 Å, where Br had 6 H at 2.36 to 2.39 Å, and 3 H atoms have moved 0.8 Å towards the defect's site. At a charge of 0, with one unpaired electron and 81% of the atoms' spin on one Se, it has 6 H at 2.34 to 2.39 Å, where Br had 6 H at 2.36 to 2.39 Å. At a charge of +1, it has 6 H at 2.36 to 2.46 Å and 2 Br at 2.57 to 2.80 Å, where Br had 6 H at 2.36 to 2.39 Å, and lies 0.4 Å off the site, and one Br atom has moved 1.7 Å towards the defect's site.", "At a charge of 0 the defect can capture an electron from the conduction-band bottom, which frees 3.13 eV. The atoms then move, by 7.5 amu^½ Å in mass-weighted distance, and give 1.22 eV to phonons, so the emission peaks at 1.91 eV. Of that relaxation, 0.43 eV is the correction for the cell's size, mostly for the ions' polarisation beyond it. The motion and its forces are only those within the cell. By the forces that set off that motion, the phonons' mean energy is 123 meV, and so the Huang–Rhys factor is 9.9. That makes the band 0.91 eV wide at half its height in the cold, and 0.92 eV at 300 K. The two states' parabolas cross 0.75 eV up, which is the classical barrier to capture without light. Any error in HSE06's gap passes into these energies. Stiff modes rule the phonons' mean energy, and far softer ones the atoms' motion, so that Huang–Rhys factor can't be trusted. In our tests in GaN, this method's emission peaks were 0.15 to 0.9 eV too low.", "At a charge of +1 at least one starting structure didn't settle, or rearranged the whole cell, and is left out.", "Br₂, H₂ and O₂ are taken as no richer than at 1000 K and 1 bar, and all else is at 0 K. With the Fermi level less than 0.27 eV above the valence-band top, or less than 1.92 eV below the conduction-band bottom, its energy is below zero, so it would form until it had pushed the Fermi level back.", "Only the nearest neighbours are listed, so longer bonds may be left out. HSE06 often makes so wide a gap too narrow, by a few tenths of an eV or, in the widest, by over 2 eV, so levels may lie further from one edge or both than is given, and one just inside the true gap may be missed. The edges' error also passes into the formation energies of charged states, and of those with a shallow or localised carrier.", "The remaining notes are on the crystal's structure and ground state.", "Its volume ends 5% smaller than in the measured structure from which it began. The calculation leaves out thermal and zero-point expansion."]}, "run_times": {"this_property": ["Our DFT code, r²SCAN single point, 2 runs (21 atoms): 8 s (45 k-points) and 10 s (250 k-points) on 4 vCPUs (AMD EPYC).", "Our DFT code, r²SCAN single point with band energies (21 atoms, 45 k-points, bands at 71 k-points): 7 s on 16 vCPUs (AMD EPYC).", "Our DFT code, r²SCAN single point with band energies (21 atoms, 45 k-points, bands at 4 k-points): 9 s on 4 vCPUs (AMD EPYC).", "Our DFT code, HSE06 single point (21 atoms, 36 k-points): 20 s on 16 vCPUs (Intel Xeon).", "Our DFT code, r²SCAN single point with band energies (21 atoms, 128 k-points, bands at 4 k-points): 12 s on 4 vCPUs (AMD EPYC).", "Our DFT code, r²SCAN DFPT Γ-point phonons, permittivity and Born charges with their ground state (21 atoms, 45 k-points, further k-points of its own for the field's response): 29 s on 16 vCPUs (AMD EPYC).", "pydefect, finite-size charge corrections, 12 runs: 2 to 4 s each on 4 vCPUs, summing to 31 s.", "Its runs, timed or not, include those on the perfect crystal, and any on an element, but not those behind its hull of competing phases."]}}